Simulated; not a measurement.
{"formula": "LaCrS3", "space_group": "Pnma", "property": "infrared spectrum", "method": {"name": "r²SCAN, from the harmonic vibrations at Γ and the Born charges, with those charges from Berry phases, and with the electronic permittivity in PBEsol+U (U = 2.8 eV on Cr)", "program": "dft", "known_error": "In our tests of r²SCAN on 200 measured infrared and Raman lines of 41 crystals, half of the frequencies were within 1.6% and nine in ten within 7%, soft ones worst, but no intensity was compared with a measurement; none of those tests was on a magnet."}, "notes": ["By symmetry, the optical modes are 10Ag + 5B1g + 10B2g + 5B3g, seen in Raman spectra alone; 9B1u + 4B2u + 9B3u, seen in infrared spectra alone; and 5Au, seen in neither.", "Only a few kinds of bond are examined in naming a mode's motion, so it may also stretch others.", "The lines are at their harmonic, transverse frequencies. Stability away from Γ wasn't calculated. Intensities are areas, averaged over directions and for a mole of the formula as it's written. A relative one has the largest as 100, and is null where symmetry forbids the line. Brackets give the direction of the field that is absorbed. Only the main shares of the kinetic energy are given.", "The remaining notes are on the crystal's structure and ground state.", "r²SCAN can choose the wrong magnetic order, or give one to a crystal that really has none."], "caution": "Some of these results are doubtful; see the notes after them.", "values": {"infrared_active_lines": 22, "strongest_line_cm-1": 235, "its_intensity_km_per_mol": 557, "total_intensity_km_per_mol": 2362, "highest_polar_longitudinal_frequency_cm-1": 374, "lines": [{"frequency_cm-1": 65, "symmetry": "Ag", "relative_intensity": null, "raman_active": true, "kinetic_energy": "La 89%"}, {"frequency_cm-1": 72, "symmetry": "B1g", "relative_intensity": null, "raman_active": true, "kinetic_energy": "La 87%"}, {"frequency_cm-1": 78, "symmetry": "Au", "relative_intensity": null, "raman_active": false, "kinetic_energy": "La 48%, S 28%, Cr 24%"}, {"frequency_cm-1": 82, "symmetry": "B1u (∥ c)", "relative_intensity": 0, "raman_active": false, "kinetic_energy": "S 45%, Cr 36%, La 19%"}, {"frequency_cm-1": 95, "symmetry": "B3g", "relative_intensity": null, "raman_active": true, "kinetic_energy": "La 97%"}, {"frequency_cm-1": 97, "symmetry": "B3u (∥ a)", "relative_intensity": 5, "raman_active": false, "kinetic_energy": "La 82%"}, {"frequency_cm-1": 102, "symmetry": "Ag", "relative_intensity": null, "raman_active": true, "kinetic_energy": "La 68%, Cr 17%, S 15%"}, {"frequency_cm-1": 106, "symmetry": "Au", "relative_intensity": null, "raman_active": false, "kinetic_energy": "La 50%, Cr 32%, S 18%"}, {"frequency_cm-1": 107, "symmetry": "B2u (∥ b)", "relative_intensity": 3, "raman_active": false, "kinetic_energy": "La 41%, Cr 37%, S 22%"}, {"frequency_cm-1": 110, "symmetry": "B2g", "relative_intensity": null, "raman_active": true, "kinetic_energy": "La 73%"}, {"frequency_cm-1": 114, "symmetry": "B3u (∥ a)", "relative_intensity": 17, "raman_active": false, "kinetic_energy": "La 46%, S 33%, Cr 21%"}, {"frequency_cm-1": 122, "symmetry": "B1g", "relative_intensity": null, "raman_active": true, "kinetic_energy": "Cr 66%, S 32%"}, {"frequency_cm-1": 127, "symmetry": "B2g", "relative_intensity": null, "raman_active": true, "kinetic_energy": "La 87%"}, {"frequency_cm-1": 129, "symmetry": "B3g", "relative_intensity": null, "raman_active": true, "kinetic_energy": "Cr 70%, S 28%"}, {"frequency_cm-1": 131, "symmetry": "B1u (∥ c)", "relative_intensity": 40, "raman_active": false, "kinetic_energy": "La 42%, S 38%, Cr 20%"}, {"frequency_cm-1": 143, "symmetry": "B2g", "relative_intensity": null, "raman_active": true, "kinetic_energy": "S 46%, Cr 33%, La 21%"}, {"frequency_cm-1": 145, "symmetry": "B1u (∥ c)", "relative_intensity": 0, "raman_active": false, "kinetic_energy": "La 79%"}, {"frequency_cm-1": 147, "symmetry": "B3u (∥ a)", "relative_intensity": 4, "raman_active": false, "kinetic_energy": "Cr 48%, S 44%"}, {"frequency_cm-1": 149, "symmetry": "Ag", "relative_intensity": null, "raman_active": true, "kinetic_energy": "S 50%, La 31%, Cr 19%"}, {"frequency_cm-1": 162, "symmetry": "Ag", "relative_intensity": null, "raman_active": true, "kinetic_energy": "S 55%, Cr 43%"}, {"frequency_cm-1": 182, "symmetry": "B2g", "relative_intensity": null, "raman_active": true, "kinetic_energy": "Cr 45%, S 43%"}, {"frequency_cm-1": 205, "symmetry": "Au", "relative_intensity": null, "raman_active": false, "kinetic_energy": "S 100%"}, {"frequency_cm-1": 206, "symmetry": "B3g", "relative_intensity": null, "raman_active": true, "kinetic_energy": "S 99%"}, {"frequency_cm-1": 207, "symmetry": "B3u (∥ a)", "relative_intensity": 29, "raman_active": false, "kinetic_energy": "S 92%"}, {"frequency_cm-1": 208, "symmetry": "B1u (∥ c)", "relative_intensity": 23, "raman_active": false, "kinetic_energy": "S 90%"}, {"frequency_cm-1": 214, "symmetry": "B1g", "relative_intensity": null, "raman_active": true, "kinetic_energy": "S 85%"}, {"frequency_cm-1": 214, "symmetry": "B2u (∥ b)", "relative_intensity": 24, "raman_active": false, "kinetic_energy": "S 92%"}, {"frequency_cm-1": 223, "symmetry": "Ag", "relative_intensity": null, "raman_active": true, "kinetic_energy": "S 79%"}, {"frequency_cm-1": 229, "symmetry": "B2g", "relative_intensity": null, "raman_active": true, "kinetic_energy": "S 80%, Cr 19%"}, {"frequency_cm-1": 233, "symmetry": "Ag", "relative_intensity": null, "raman_active": true, "kinetic_energy": "S 84%"}, {"frequency_cm-1": 235, "symmetry": "B2u (∥ b)", "relative_intensity": 100, "raman_active": false, "kinetic_energy": "S 83%", "motion": "stretches Cr–S"}, {"frequency_cm-1": 235, "symmetry": "Au", "relative_intensity": null, "raman_active": false, "kinetic_energy": "S 82%, Cr 16%", "motion": "stretches Cr–S"}, {"frequency_cm-1": 247, "symmetry": "B3u (∥ a)", "relative_intensity": 11, "raman_active": false, "kinetic_energy": "S 90%"}, {"frequency_cm-1": 252, "symmetry": "B2g", "relative_intensity": null, "raman_active": true, "kinetic_energy": "S 95%"}, {"frequency_cm-1": 258, "symmetry": "B3g", "relative_intensity": null, "raman_active": true, "kinetic_energy": "S 94%", "motion": "stretches Cr–S"}, {"frequency_cm-1": 258, "symmetry": "B1g", "relative_intensity": null, "raman_active": true, "kinetic_energy": "S 95%", "motion": "stretches Cr–S"}, {"frequency_cm-1": 263, "symmetry": "B1u (∥ c)", "relative_intensity": 4, "raman_active": false, "kinetic_energy": "S 73%, Cr 27%", "motion": "stretches Cr–S"}, {"frequency_cm-1": 271, "symmetry": "Au", "relative_intensity": null, "raman_active": false, "kinetic_energy": "S 72%, Cr 28%", "motion": "stretches Cr–S"}, {"frequency_cm-1": 272, "symmetry": "B3u (∥ a)", "relative_intensity": 0, "raman_active": false, "kinetic_energy": "S 96%"}, {"frequency_cm-1": 274, "symmetry": "B2u (∥ b)", "relative_intensity": 48, "raman_active": false, "kinetic_energy": "S 69%, Cr 31%", "motion": "stretches Cr–S"}, {"frequency_cm-1": 280, "symmetry": "Ag", "relative_intensity": null, "raman_active": true, "kinetic_energy": "S 92%"}, {"frequency_cm-1": 287, "symmetry": "B3g", "relative_intensity": null, "raman_active": true, "kinetic_energy": "S 78%, Cr 22%", "motion": "stretches Cr–S"}, {"frequency_cm-1": 289, "symmetry": "B3u (∥ a)", "relative_intensity": 43, "raman_active": false, "kinetic_energy": "S 59%, Cr 41%", "motion": "stretches Cr–S"}, {"frequency_cm-1": 289, "symmetry": "B1g", "relative_intensity": null, "raman_active": true, "kinetic_energy": "S 76%, Cr 23%", "motion": "stretches Cr–S"}, {"frequency_cm-1": 292, "symmetry": "B1u (∥ c)", "relative_intensity": 3, "raman_active": false, "kinetic_energy": "S 96%"}, {"frequency_cm-1": 294, "symmetry": "B2g", "relative_intensity": null, "raman_active": true, "kinetic_energy": "S 78%, Cr 22%", "motion": "stretches Cr–S"}, {"frequency_cm-1": 302, "symmetry": "B1u (∥ c)", "relative_intensity": 8, "raman_active": false, "kinetic_energy": "S 87%", "motion": "stretches Cr–S"}, {"frequency_cm-1": 303, "symmetry": "Ag", "relative_intensity": null, "raman_active": true, "kinetic_energy": "S 57%, Cr 43%", "motion": "stretches Cr–S"}, {"frequency_cm-1": 307, "symmetry": "B2g", "relative_intensity": null, "raman_active": true, "kinetic_energy": "S 81%, Cr 19%", "motion": "stretches Cr–S"}, {"frequency_cm-1": 314, "symmetry": "Ag", "relative_intensity": null, "raman_active": true, "kinetic_energy": "S 62%, Cr 38%", "motion": "stretches Cr–S"}, {"frequency_cm-1": 316, "symmetry": "B1u (∥ c)", "relative_intensity": 0, "raman_active": false, "kinetic_energy": "S 71%, Cr 28%", "motion": "stretches Cr–S"}, {"frequency_cm-1": 318, "symmetry": "B3u (∥ a)", "relative_intensity": 5, "raman_active": false, "kinetic_energy": "S 88%", "motion": "stretches Cr–S"}, {"frequency_cm-1": 320, "symmetry": "B2g", "relative_intensity": null, "raman_active": true, "kinetic_energy": "S 88%"}, {"frequency_cm-1": 327, "symmetry": "Ag", "relative_intensity": null, "raman_active": true, "kinetic_energy": "S 97%", "motion": "stretches Cr–S"}, {"frequency_cm-1": 341, "symmetry": "B2g", "relative_intensity": null, "raman_active": true, "kinetic_energy": "S 64%, Cr 36%", "motion": "stretches Cr–S"}, {"frequency_cm-1": 349, "symmetry": "B1u (∥ c)", "relative_intensity": 51, "raman_active": false, "kinetic_energy": "S 54%, Cr 45%", "motion": "stretches Cr–S"}, {"frequency_cm-1": 372, "symmetry": "B3u (∥ a)", "relative_intensity": 4, "raman_active": false, "kinetic_energy": "S 54%, Cr 46%", "motion": "stretches Cr–S"}]}, "structure": {"cell": {"a": 7.837, "b": 3.817, "c": 13.259}, "sites": [["La", "4c", 0.088, 0.25, 0.1706], ["Cr", "4c", 0.3454, 0.25, 0.9475], ["S", "4c", 0.1981, 0.25, 0.7896], ["S", "4c", 0.3337, 0.25, 0.5043], ["S", "4c", 0.4833, 0.25, 0.1076]], "relaxed_in": "r²SCAN", "starting_structure": "a calculated one from the Materials Project"}, "ground_state": {"method": "r²SCAN", "program": "dft", "energy_above_hull_meV_per_atom": 0, "magnetic_order": "antiferromagnetic"}, "notes_on_the_results": {"notes": ["HSE06 gave no electronic permittivity. The response to a field didn't converge with the k-points of our usual mesh, and no finer one was run. So PBEsol stood in for HSE06, with a U of 2.8 eV on Cr. In our tests PBEsol+U's value was 8 to 34% above HSE06's in seven magnets, and 81% in one with a narrow gap, so it doesn't compare well with another crystal's in HSE06.", "The Born charges, as means over directions and each element's atoms, are 4.46 for La, 2.47 for Cr and −2.31 for S. A line's dipole needn't follow from the mean Born charges, since their principal values run from 1.33 to 3.74 for Cr and from −3.36 to −1.47 for S.", "The remaining notes are on the crystal's structure and ground state.", "Without a U, the gap in r²SCAN of a compound with moments on an open d shell can be several times too narrow."]}, "run_times": {"this_property": ["r²SCAN finite-difference Γ-point phonons with their ground state (20 atoms, 120 k-points, spin-polarised): 25 min on 16 vCPUs (AMD EPYC).", "r²SCAN single point with Berry-phase polarisation, 21 runs (20 atoms, 150 k-points, spin-polarised): 2.7 to 5.8 min each on 16 vCPUs (AMD EPYC), summing to 89 min.", "HSE06 single point (20 atoms, 24 k-points, spin-polarised): 1.8 min on 16 vCPUs (AMD EPYC).", "HSE06 DFPT permittivity and Born charges with their ground state (20 atoms, 24 k-points, spin-polarised): 82 min on 32 vCPUs (Intel Xeon).", "PBEsol+U single point, 12 runs (20 atoms, spin-polarised): from 14 s (16 k-points, light settings) to 37 s (24 k-points) on 4 vCPUs (AMD EPYC), summing to 4.9 min.", "PBEsol+U single point (20 atoms, 120 k-points, spin-polarised): 29 s on 16 vCPUs (AMD EPYC).", "PBEsol+U search for the lowest filling of the orbitals, 2 runs (20 atoms, 8 k-points, spin-polarised, light settings): 13 to 27 s each on 4 vCPUs (AMD EPYC).", "PBEsol+U single point with band energies, 2 runs (20 atoms, 120 k-points, spin-polarised): 26 s (bands at 4 k-points) and 77 s (bands at 90 k-points) on 16 vCPUs (AMD EPYC).", "PBEsol+U DFPT permittivity and Born charges with their ground state (20 atoms, 120 k-points, 1,080-point k-mesh for the field's response in a reduced basis, spin-polarised): 9.9 min on 32 vCPUs (AMD EPYC).", "Together these used 81 vCPU-hours."]}}